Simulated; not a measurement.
{"property": "binding energies and charge levels of a defect pair", "host": "β-Ga₂O₃", "formula": "Ga2O3", "space_group": "C2/m", "defect": "S on a site of O next to Ti on a site of Ga", "symbol": "S_O–Ti_Ga", "method": "The defects' values and the gaps are calculated by DFT, and not measured. The main ones are the hybrid HSE06's, with PBE0's and r²SCAN's beside them where those were obtained. The program is the DFT code, a plane-wave PAW code, at 420 eV, with one mean-value k-point in each supercell. In every functional the cell is held at r²SCAN's lattice, and the host's sites and the distances between them are r²SCAN's. At each charge r²SCAN relaxed many starts in the small cell (sites, bonds made or broken, spins and random moves), and the best of those in the main cell. HSE06 then relaxed the best few at the charges that might be stable, with further starts where a carrier might settle on one atom. PBE0, whose gap is wider, relaxed HSE06's lowest states again. Charged cells have Kumagai and Oba's correction (Phys. Rev. B 89, 195205), by our own code, with the static permittivity. Band edges are the perfect crystal's in the same functional, a hybrid's from a coarse mesh plus r²SCAN's change to a fine one, and they aren't shifted to the measured gap. As a check of the size, r²SCAN's lowest structures were relaxed again in the large cell. There is no spin–orbit coupling, dispersion term or vibrational energy. Each run's spin is collinear and fixed. Open shells with no net spin were tried only on dangling bonds in a covalent crystal, or where some moments had turned over by themselves. Holes on separate anions were mostly tried only with parallel spins, so their net spin is undecided.", "known_error": "Against 60 measured levels of pairs, most of them in Si and none a deep one in an oxide, this method's HSE06 missed by 0.09 eV on average and by at most 0.42, so close levels or spins may be in the wrong order, and 14 of the 60 came out metastable or at or beyond a band's edge. Against 18 measured binding energies HSE06 missed by 0.21 eV on average and by at most 0.74, nearly always binding too strongly. Other functionals' values weren't checked against measurements. Levels in wide-gap oxides and nitrides are probably less sure, since they move with the share of exact exchange. The large cell moved about 95% of r²SCAN's levels and bindings by 0.09 eV or less, though it tends to move a layered host's further. Searching 61 defects again, with three times the random moves, found a lower state in HSE06 for 5 of them, by 0.2 to 0.5 eV, and at 7 of 183 stable charges.", "definitions": "The two parts are nearest neighbours of their kinds of site, and an interstitial lies beside its partner or on an atom beside it. A binding energy is the separate parts' energy less the pair's, so it's positive where they attract. At a fixed charge the parts share it in the cheapest way that their counted states allow, which may leave a hole (h⁺) or an electron (e⁻) to the crystal. At a given Fermi level each has its own stable charge, and electrons come and go at that level. A neutral defect is the lowest of its neutral state and its charged ones with their carriers given to the crystal, at the band's edge or self-trapped. Each charge has the lowest sites, shape and spin that were found for it, so a level may join states on unlike sites. Levels are thermodynamic. Stable charges, structures and unlabelled values are HSE06's. A level at or just beyond an edge is of a localised state, and may lie inside the real gap, above all where HSE06's is too narrow. Another functional's values are for the same charges, from its own valence band, and may lie outside its own gap. They're left out where no such state was obtained in it, or its lowest isn't counted. A state isn't counted if a carrier has over 30% of its weight spread on the far half of the atoms, so shallow, hydrogen-like levels are missing, and such a donor or acceptor shows as charged across the gap. Nor is one in which the host breaks down at an extreme charge, by joining its anions with more holes than the parts bring or by further atoms leaving their sites, though most that have a milder charge's shape do count, as do most pairs with v_O at +2. Such states weren't searched in full. A state's energy is its cell's less the perfect cell's, with its electrons exchanged at the valence band's top and no reservoir for its atoms. Its nearest atoms are in Å from its middle. An atom's moment is the spin in its share of the cell, which can be a neighbour's dangling bond's. A small v is a vacancy.", "notes_with_values_in_HSE06_unless_they_name_another_method": ["Some of these results are doubtful; see the notes after them."], "band_gap_eV": {"HSE06": 4.18, "PBE0": 4.9, "r2SCAN": 3.03}, "binding_energies": {"at_fixed_charge": [{"reaction": "S_O(+4) + Ti_Ga(+1) → S_O–Ti_Ga(+5)", "binding_eV": {"HSE06": -1.28, "PBE0": -1.28, "r2SCAN": -1.17, "r2SCAN_in_the_large_cell": -1.09}}, {"reaction": "S_O(+2) + Ti_Ga(+1) → S_O–Ti_Ga(+3)", "binding_eV": {"HSE06": -0.85, "PBE0": -0.85, "r2SCAN": -0.83, "r2SCAN_in_the_large_cell": -0.83}}, {"reaction": "S_O(0) + Ti_Ga(+1) → S_O–Ti_Ga(+1)", "binding_eV": {"HSE06": -0.32, "PBE0": -0.33, "r2SCAN": -0.31, "r2SCAN_in_the_large_cell": -0.31}}, {"reaction": "S_O(0) + Ti_Ga(0) → S_O–Ti_Ga(0)", "binding_eV": {"HSE06": -0.18, "PBE0": -0.18, "r2SCAN": -0.16, "r2SCAN_in_the_large_cell": -0.16}}], "by_fermi_level_in_HSE06": [{"fermi_level": "the host's own trapped hole's", "reaction": "S_O(+4) + Ti_Ga(+1) → S_O–Ti_Ga(+5)", "doubt": "Undecided, since in HSE06 it would move by -0.6 eV with the rearranged states that aren't counted.", "binding_eV": {"HSE06": -1.28}}, {"fermi_level": "mid-gap", "reaction": "S_O(0) + Ti_Ga(+1) → S_O–Ti_Ga(+1)", "binding_eV": {"HSE06": -0.32}}, {"fermi_level": "the conduction band's bottom", "reaction": "S_O(0) + Ti_Ga(0) → S_O–Ti_Ga(0)", "binding_eV": {"HSE06": -0.18}}], "between_neutral_defects_in_HSE06": {"binding_eV": {"HSE06": -0.18}, "with_their_carriers_in_the_crystal": []}, "further_apart_in_r2SCAN": {"charge": 1, "about": "Some pairings beyond nearest neighbours, on the nearest pair's kinds of site, each relaxed once at its spin, with no search. A negative energy means that it's bound more strongly.", "pairings": [{"sites_apart_Å": 3.53, "energy_above_the_nearest_pair_eV": {"r2SCAN": -0.38}}, {"sites_apart_Å": 3.65, "energy_above_the_nearest_pair_eV": {"r2SCAN": -0.35}}, {"sites_apart_Å": 4.4, "energy_above_the_nearest_pair_eV": {"r2SCAN": -0.28}}, {"sites_apart_Å": 4.4, "energy_above_the_nearest_pair_eV": {"r2SCAN": -0.27}}]}}, "stable_charges_in_HSE06": [5, 3, 1, 0], "charge_transition_levels": [{"transition": "(+5/+3)", "above_valence_band_eV": {"HSE06": 0.97, "PBE0": 1.35, "r2SCAN": 0.08, "r2SCAN_in_the_large_cell": 0.13}, "below_conduction_band_in_HSE06_eV": 3.22}, {"transition": "(+3/+1)", "above_valence_band_eV": {"HSE06": 1.29, "PBE0": 1.67, "r2SCAN": 0.38, "r2SCAN_in_the_large_cell": 0.38}, "below_conduction_band_in_HSE06_eV": 2.9}, {"transition": "(+1/0)", "above_valence_band_eV": {"HSE06": 3.38, "PBE0": 3.76, "r2SCAN": 2.84, "r2SCAN_in_the_large_cell": 2.83}, "below_conduction_band_in_HSE06_eV": 0.81}], "levels_of_metastable_charges_between": [{"transition": "(+5/+4)", "above_valence_band_eV": {"HSE06": 1.51, "r2SCAN": 0.42}, "below_conduction_band_in_HSE06_eV": 2.67}, {"transition": "(+4/+3)", "above_valence_band_eV": {"HSE06": 0.43, "r2SCAN": -0.27}, "below_conduction_band_in_HSE06_eV": 3.76}, {"transition": "(+3/+2)", "above_valence_band_eV": {"HSE06": 1.84, "r2SCAN": 0.71}, "below_conduction_band_in_HSE06_eV": 2.35}, {"transition": "(+2/+1)", "above_valence_band_eV": {"HSE06": 0.74, "r2SCAN": 0.05}, "below_conduction_band_in_HSE06_eV": 3.45}], "parts_alone": {"S_O": {"stable_charges_in_HSE06": [4, 2, 0], "charge_transition_levels": [{"transition": "(+4/+2)", "above_valence_band_eV": {"HSE06": 1.18, "PBE0": 1.57, "r2SCAN": 0.25, "r2SCAN_in_the_large_cell": 0.26}, "below_conduction_band_in_HSE06_eV": 3.0}, {"transition": "(+2/0)", "above_valence_band_eV": {"HSE06": 1.55, "PBE0": 1.94, "r2SCAN": 0.64, "r2SCAN_in_the_large_cell": 0.64}, "below_conduction_band_in_HSE06_eV": 2.63}], "levels_of_metastable_charges_between": [{"transition": "(+4/+3)", "above_valence_band_eV": {"HSE06": 1.83, "r2SCAN": 0.7}, "below_conduction_band_in_HSE06_eV": 2.35}, {"transition": "(+3/+2)", "above_valence_band_eV": {"HSE06": 0.53, "r2SCAN": -0.2}, "below_conduction_band_in_HSE06_eV": 3.65}, {"transition": "(+2/+1)", "above_valence_band_eV": {"HSE06": 2.06, "PBE0": 2.45, "r2SCAN": 0.9, "r2SCAN_in_the_large_cell": 0.9}, "below_conduction_band_in_HSE06_eV": 2.13}, {"transition": "(+1/0)", "above_valence_band_eV": {"HSE06": 1.05, "PBE0": 1.43, "r2SCAN": 0.38, "r2SCAN_in_the_large_cell": 0.38}, "below_conduction_band_in_HSE06_eV": 3.14}]}, "Ti_Ga": {"stable_charges_in_HSE06": [1, 0], "charge_transition_levels": [{"transition": "(+1/0)", "above_valence_band_eV": {"HSE06": 3.52, "PBE0": 3.9, "r2SCAN": 2.99, "r2SCAN_in_the_large_cell": 2.99}, "below_conduction_band_in_HSE06_eV": 0.66}]}}, "states": [{"method": "HSE06", "charge": 5, "stable_for_fermi_levels_eV": [0.0, 0.97], "net_spin_μB": 0, "structure": "One S lies between the sites, with 2 O at 1.60 Å and 1 Ti at 2.66 Å. One Ti lies between the sites, with 6 O at 1.80 to 2.35 Å and 1 S at 2.66 Å. A 4-fold site of Ga is empty, 1.71 Å from the S and 1.06 Å from the Ti. A 3-fold site of O is empty, 1.15 Å from the S and 2.90 Å from the Ti. The two empty sites are 1.83 Å apart. Those two atoms are 2.66 Å apart. Of the host's other atoms, these have drawn apart: Ga–O from 1.94 to 2.76 Å and O–Ga from 1.94 to 2.73 Å.", "energy_eV": {"HSE06": 939.322}, "of_which_Kumagai_Oba_correction_eV": 3.895, "nearest_atoms": ["S 0.99 0.00 0.59", "Ti -0.71 0.00 -1.46", "O 2.03 -1.19 0.36", "O 2.04 1.19 0.34", "O -1.31 -1.49 -0.66", "O -1.31 1.49 -0.65", "O 1.09 0.00 -1.99", "Ga -0.34 -1.67 2.74", "Ga -0.35 1.68 2.73", "O -2.81 0.00 -2.30", "O -0.77 1.41 -3.33", "O -0.78 -1.40 -3.34", "O -0.45 0.02 3.84"], "next_state_found": {"method": "HSE06", "higher_by_eV": {"HSE06": 0.2}, "net_spin_μB": 0, "structure": "One S lies between the sites, with 2 O at 1.58 Å, 1 Ga at 2.37 Å and 1 Ti at 3.00 Å. One Ti lies 0.37 Å from a 6-fold site of Ga, with 5 O at 1.79 to 2.03 Å and 1 S at 3.00 Å. A 3-fold site of O is empty, 1.17 Å from the S and 2.30 Å from the Ti. Those two atoms are 3.00 Å apart. Of the host's other atoms, these have drawn apart: Ga–O from 1.94 to 2.71 Å and O–Ga from 1.94 to 2.80 Å."}}, {"method": "HSE06", "charge": 4, "stable_for_fermi_levels_eV": null, "net_spin_μB": 1, "structure": "One S lies 0.84 Å from a 3-fold site of O, with 1 O at 1.58 Å, 1 Ga at 2.55 Å and 1 Ti at 2.61 Å. One Ti lies between the sites, with 6 O at 1.80 to 2.33 Å and 1 S at 2.61 Å. A 4-fold site of Ga is empty, 1.53 Å from the S and 1.13 Å from the Ti. Those two atoms are 2.61 Å apart. Of the host's other atoms, these have drawn apart: O–Ga from 1.94 to 2.94 Å. Its largest moments, in μB, are 0.62 on S and 0.17 on O.", "energy_eV": {"HSE06": 940.832}, "of_which_Kumagai_Oba_correction_eV": 2.625}, {"method": "HSE06", "charge": 3, "stable_for_fermi_levels_eV": [0.97, 1.29], "net_spin_μB": 0, "structure": "One S lies 0.72 Å from a 3-fold site of O, with 1 O at 1.66 Å, 1 Ga at 2.26 Å and 1 Ti at 2.44 Å. One Ti lies 0.30 Å from a 6-fold site of Ga, with 5 O at 1.86 to 2.08 Å and 1 S at 2.44 Å. Those two atoms are 2.44 Å apart. Of the host's other atoms, these have drawn apart: Ga–O from 1.94 to 2.89 Å.", "energy_eV": {"HSE06": 941.26}, "of_which_Kumagai_Oba_correction_eV": 1.561, "nearest_atoms": ["S 0.52 0.73 -0.83", "Ti -0.52 -0.73 0.83", "O 1.90 -0.05 -1.33", "O -2.29 -0.51 0.29", "O -0.61 -2.04 2.16", "O -0.13 -2.06 -0.45", "O 1.45 -0.55 1.45", "O -0.60 0.99 1.98", "Ga -0.68 0.97 -2.74"], "next_state_found": {"method": "HSE06", "higher_by_eV": {"HSE06": 0.17}, "net_spin_μB": 0, "structure": "One S lies 0.71 Å from a 3-fold site of O, with 1 O at 1.69 Å, 1 Ga at 2.41 Å and 1 Ti at 2.54 Å. One Ti lies between the sites, with 6 O at 1.80 to 2.45 Å and 1 S at 2.54 Å. A 4-fold site of Ga is empty, 1.54 Å from the S and 1.03 Å from the Ti. Those two atoms are 2.54 Å apart. Of the host's other atoms, these have drawn apart: O–Ga from 1.94 to 2.96 Å."}}, {"method": "HSE06", "charge": 2, "stable_for_fermi_levels_eV": null, "net_spin_μB": 1, "structure": "One S lies 0.52 Å from a 3-fold site of O, with 2 Ga at 2.23 to 2.49 Å, 1 Ti at 2.41 Å and 3 O at 2.48 to 2.82 Å. One Ti lies on a 6-fold site of Ga, with 5 O at 1.87 to 2.09 Å and 1 S at 2.41 Å. Those two atoms are 2.41 Å apart. Its largest moments, in μB, are 0.52 on S and 0.29 on O.", "energy_eV": {"HSE06": 943.098}, "of_which_Kumagai_Oba_correction_eV": 0.782}, {"method": "HSE06", "charge": 1, "stable_for_fermi_levels_eV": [1.29, 3.38], "net_spin_μB": 0, "structure": "One S lies 0.43 Å from a 3-fold site of O, with 2 Ga at 2.20 to 2.29 Å, 1 Ti at 2.35 Å and 4 O at 2.80 to 2.84 Å. One Ti lies on a 6-fold site of Ga, with 5 O at 1.88 to 2.08 Å and 1 S at 2.35 Å. Those two atoms are 2.35 Å apart.", "energy_eV": {"HSE06": 943.836}, "of_which_Kumagai_Oba_correction_eV": 0.249, "nearest_atoms": ["S 0.43 0.83 -0.71", "Ti -0.43 -0.83 0.71", "O -2.24 -0.67 0.23", "O -0.07 -2.19 -0.55", "O -0.53 -2.21 2.05", "O 1.55 -0.76 1.31", "O -0.51 0.79 2.01", "Ga -0.55 0.85 -2.67", "Ga -0.37 2.50 0.65"]}, {"method": "HSE06", "charge": 0, "stable_for_fermi_levels_eV": [3.38, 4.18], "net_spin_μB": 1, "structure": "One S lies 0.46 Å from a 3-fold site of O, with 2 Ga at 2.18 to 2.27 Å, 1 Ti at 2.36 Å and 1 O at 2.81 Å. One Ti lies on a 6-fold site of Ga, with 5 O at 1.94 to 2.16 Å and 1 S at 2.36 Å. Those two atoms are 2.36 Å apart. Its largest moments, in μB, are 0.89 on Ti.", "energy_eV": {"HSE06": 947.214}, "of_which_Kumagai_Oba_correction_eV": 0, "nearest_atoms": ["S 0.43 0.84 -0.70", "Ti -0.43 -0.84 0.70", "O -2.31 -0.73 0.23", "O -0.03 -2.35 -0.56", "O -0.53 -2.38 2.06", "O 1.54 -0.80 1.35", "O -0.53 0.84 2.05", "Ga -0.56 0.79 -2.64", "Ga -0.40 2.43 0.69"]}, {"method": "HSE06", "charge": -1, "stable_for_fermi_levels_eV": null, "net_spin_μB": 0, "structure": "One S lies 0.46 Å from a 3-fold site of O, with 2 Ga at 2.18 to 2.28 Å, 1 Ti at 2.33 Å and 1 O at 2.81 Å. One Ti lies on a 6-fold site of Ga, with 5 O at 1.94 to 2.15 Å and 1 S at 2.33 Å. Those two atoms are 2.33 Å apart.", "energy_eV": {"HSE06": 953.074}, "of_which_Kumagai_Oba_correction_eV": -0.004}], "search": {"charges_tried": [-1, 0, 1, 2, 3, 4, 5, 6, 7], "r2SCAN_relaxations_in_the_small_cell": 502, "r2SCAN_relaxations_in_the_main_cell": 52, "HSE06_relaxations": 30}, "host_crystal": {"lattice": "relaxed in r²SCAN", "primitive_cell_Å": ["0.0000 3.0389 0.0000", "-1.3883 0.0000 5.6397", "6.1273 -1.5195 0.0024"], "atoms_Å": ["Ga 0.7000 0.0000 1.6630", "Ga 4.0390 1.5195 3.9792", "Ga 3.9246 0.0000 1.0480", "Ga 0.8144 1.5195 4.5941", "O 1.1667 0.0000 3.4363", "O 3.5723 1.5195 2.2059", "O 2.0360 0.0000 0.3591", "O 2.7030 1.5195 5.2830", "O 5.0319 0.0000 4.2674", "O -0.2929 1.5195 1.3748"], "static_permittivity_in_r2SCAN_xx_yy_zz": [10.2, 10.4, 12.2], "supercells": {"small": {"atoms": 80, "nearest_image_Å": 9.5}, "main": {"atoms": 170, "nearest_image_Å": 12.6, "matrix": [[-2, -2, -1], [-4, 1, 0], [1, -1, -2]], "k_point": [0.23, -0.188, -0.083]}, "large": {"atoms": 340, "nearest_image_Å": 16.3}}}, "notes_on_the_results": {"notes_with_values_in_HSE06_unless_they_name_another_method": ["S_O–Ti_Ga(+5) has a charge correction of 3.9 eV, so its energy is less sure.", "S_O–Ti_Ga(+5) fits a point charge poorly, so its correction may be off by 0.2 eV, by a rough estimate.", "S_O–Ti_Ga(+6) has a state in which atoms of the host have joined or left their sites, which isn't counted, whether the host or a guest holds the further holes. It would lie under the less positive charges for a Fermi level below 0.89 eV.", "S_O–Ti_Ga(+7) has a state in which atoms of the host have joined or left their sites, which isn't counted, whether the host or a guest holds the further holes. It would lie under the less positive charges for a Fermi level below 1.02 eV.", "S_O(+4) has a charge correction of 2.5 eV, so its energy is less sure.", "S_O(+4) has a state in which atoms of the host have joined or left their sites, which isn't counted, whether the host or a guest holds the further holes. It would lie under the less positive charges for a Fermi level below 1.31 eV. The state that is given lies 0.26 eV above it.", "S_O(+5) has a state in which atoms of the host have joined or left their sites, which isn't counted, whether the host or a guest holds the further holes. It would lie under the less positive charges for a Fermi level below 1.03 eV.", "S_O(+6) has a state in which atoms of the host have joined or left their sites, which isn't counted, whether the host or a guest holds the further holes. It would lie under the less positive charges for a Fermi level below 1.29 eV.", "In HSE06 the host traps a hole by itself, 0.24 eV from the band's edge, so a further one that a defect holds no more than 0.05 eV deeper isn't counted."]}, "run_times": ["search of many r²SCAN relaxations, four at a time, in the small cell, 12 runs (80 atoms): 842 to 1,698 s each on 16 vCPUs (AMD EPYC).", "r²SCAN relaxation, in the main cell, 57 runs: 52 to 514 s each on 8 vCPUs (AMD EPYC, Intel Xeon).", "HSE06 band edges, in the primitive cell (10 atoms): 16 s on 32 vCPUs (AMD EPYC).", "r²SCAN band edges, in the primitive cell, 2 runs (10 atoms): 4 to 44 s each on 32 vCPUs (AMD EPYC).", "HSE06 relaxation, in the main cell, 31 runs: 7 to 29 s each on one H100.", "r²SCAN relaxation, in the large cell: 58 s on 32 vCPUs (AMD EPYC).", "r²SCAN relaxation, in the large cell, 5 runs: 7 to 13 s each on one H100.", "PBE0 relaxation, in the main cell, 6 runs: 6 to 12 s each on one H100.", "PBE0 band edges, in the primitive cell (10 atoms): 13 s on 32 vCPUs (AMD EPYC)."]}